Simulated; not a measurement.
{"material": "ZrO2 with Ce on 6.25% of the cation sites, as a (001) film at +1% biaxial strain", "series": ["Fluorite oxides with 2 Ce on cation sites, in a cell of 32 formula units, as a (001) film at +1% strain: the host changes", "ZrO2 with 2 X on cation sites, in a cell of 32 formula units, as a (001) film at +1% strain: the element X changes", "ZrO2 with 2 Ce on cation sites, in a cell of 32 formula units, as a (001) film: the strain changes"], "method": "Plane-wave PAW DFT in our DFT code, with static nuclei, in a neutral periodic cell of 32 formula units, Zr30Ce2O64. Structures were searched with the learned potential PET-MAD, which also proposed the steps, and relaxed on r²SCAN+rVV10's forces at the k-point (¼, ¼, ¼). Values in r²SCAN, PBEsol and LDA are each relaxed again in that functional, on its own lattice, and HSE06's are single points on the r²SCAN+rVV10 structures. Energies, gaps and charges are taken on four k-points that include Γ, after a search for lower electronic states, which also tries spin in the main method, and in the others if the gap is narrow. A gap is between the last filled and the first empty level there, a defect's included. The smooth cutoff is centred at 570 eV, or 510 eV in HSE06. The film is a bulk cell with no surfaces, whose plane is held at this strain from the same composition's stress-free polar phase (positive is tensile). It can stretch and shear out of that plane. The polar phase's long axis is a, its polar and spacer layers alternate along b, and its polar axis is c. Space groups are those of the pure oxides. The starting state was tested for a plateau by relaxing its atoms further, towards 0.001 eV/Å, and then its cell if they moved, and any fall of over 0.5 meV per formula unit was kept. The reversed states and any minimum on a route weren't tested so. The cations are in one fixed quasi-random arrangement. Coordinations are Hoppe's effective ones, with their weighted bond lengths. The dopants' and vacancies' sites aren't searched again in the reversed state, so it can differ in energy. Uniform reversal is a climbing elastic band on which the rows of anions along c are held in step, as is the ions' net shift along a and b. The atoms are otherwise free. A barrier is its top over the starting state. That top wasn't tested for a second unstable direction, so a lower way may lie beside it. The polarisation is half the charge that a reversal moves along c, by Berry phases. Those phases, and the images' and the reversed state's energies, are at (¼, ¼, ¼). The steepest slope is the field along c at which the band's own path would run downhill throughout. Nothing is relaxed in a field, so it only estimates the intrinsic coercive field. Real films switch by nuclei and moving walls, at lower fields. The free path holds no atoms, and its barrier depends on the cell's size. It was searched with PET-MAD, on which its way between the saddles rests. The other methods have only the saddle that is highest in the main one.", "known_errors": ["The checks against measurements give mean differences, for r²SCAN+rVV10 unless another method is named. Our marks were set beforehand. A value's is in brackets, and changes between compositions or stresses have to be within 50% of their size, with 80% going the right way.", "The polarisation by the tetragonal route, against spontaneous ones inferred from Y-doped HfO2 films: 12% off on 3 values (mark 20%). This met our marks.", "That polarisation, against √3 times the remanent one of (111) HfO2 films with Ce, Y or Zr: 2.1 times as large on 5 values (mark 20%); the changes are 46% off; 2 of 2 go the right way. This missed our marks. A remanent value counts only the part of a film that is polar and switches.", "The steepest slope of a uniform reversal's energy against its polarisation, on the route where it's least, against the coercive fields along c of (111) HfO2 films with Ce, Y or Zr: 7.7 times as large on 5 values (mark 50%). This missed our marks. Films switch by nuclei and moving walls.", "Barriers have no measured values. Other dopants weren't checked, nor the effects of vacancies or strain.", "VASP's r²SCAN+rVV10 differs by 4% on 22 barriers (of 74 meV per formula unit on average).", "In undoped crystals, on 24 barriers (of 106 meV per formula unit on average), the differences from the RPA are 5% for r²SCAN+rVV10, 7% for r²SCAN, 5% for PBEsol, 9% for LDA and 12% for HSE06.", "The free path is searched twice, the second time harder, and the lower sound one is kept. ", "Our DFT code warns that the Berry phases' mesh is coarse, but 2×2×4 k-points changed 15 polarisations by 0.3% at most.", "Another quasi-random arrangement of the dopants changed 48 uniform barriers by 11% on average, and 37 meV per formula unit at most."], "starting_state": {"r²SCAN+rVV10": {"a_b_c_A": [5.341, 5.139, 5.079], "angles_deg": [89.7, 90.0, 90.0], "volume_per_cation_site_A3": 34.85, "by_element": {"Ce": {"coordination": 6.7, "bond_A": 2.275, "bader_charge_e": 2.42}, "Zr": {"coordination": 6.7, "bond_A": 2.155, "bader_charge_e": 2.69}, "O": {"coordination": 3.4, "bond_A": 2.159, "bader_charge_e": -1.34}}, "mean_anion_shifts_from_fluorite_A": {"tetragonal_along_a": 0.364, "polar_along_c": 0.267, "antipolar_along_c": 0.265}, "mean_stress_in_the_plane_GPa": 4.1}, "gap_eV": {"r²SCAN+rVV10": 2.32, "HSE06": 3.91}}, "uniform_reversal": {"by the tetragonal structure": {"motion": "The threefold oxygens go back through their fluorite sites, and the same layers end polar.", "barrier_meV_per_formula_unit": {"r²SCAN+rVV10": 34.3, "r²SCAN": 33.6, "PBEsol": 34.2, "LDA": 33.0, "HSE06": 33.8}, "polarisation_uC_per_cm2": {"r²SCAN+rVV10": 47.3, "r²SCAN": 44.7, "PBEsol": 48.0, "LDA": 50.5}, "steepest_slope_as_a_field_there_and_back_MV_per_cm": {"r²SCAN+rVV10": [8.4, 8.2], "r²SCAN": [8.2, 8.0], "PBEsol": [8.3, 8.2], "LDA": [8.6, 8.2]}, "reversed_state's_energy_meV_per_formula_unit": {"r²SCAN+rVV10": 2.7, "r²SCAN": 2.6, "PBEsol": 2.4, "LDA": 2.5}, "r²SCAN+rVV10": {"tetragonal_minimum": "yes", "anions'_mean_travel_against_the_cations_A": 0.536, "effective_charge_of_an_anion_over_that_travel_e": -1.92, "images": {"charge_switched_uC_per_cm2": [0.0, 6.6, 13.1, 20.0, 28.6, 35.8, 46.8, 57.8, 66.2, 74.1, 81.2, 87.8, 94.5], "energy_meV_per_formula_unit": [0.0, 5.0, 16.2, 27.4, 32.9, 30.8, 27.3, 31.1, 34.1, 29.6, 18.8, 7.6, 2.7], "largest_force_left_eV_per_A": 0.03}}, "top": {"r²SCAN+rVV10": {"a_b_c_A": [5.341, 5.139, 5.092], "angles_deg": [90.3, 89.9, 90.0], "volume_per_cation_site_A3": 34.94, "by_element": {"Ce": {"coordination": 7.1, "bond_A": 2.288, "bader_charge_e": 2.42}, "Zr": {"coordination": 6.1, "bond_A": 2.138, "bader_charge_e": 2.69}, "O": {"coordination": 3.1, "bond_A": 2.146, "bader_charge_e": -1.34}}, "mean_anion_shifts_from_fluorite_A": {"tetragonal_along_a": 0.321, "polar_along_c": -0.101, "antipolar_along_c": -0.083}, "mean_stress_in_the_plane_GPa": 3.9}, "gap_eV": {"r²SCAN+rVV10": 2.58, "HSE06": 4.13}}}, "with the layers changing roles": {"motion": "The spacer layers turn polar as the polar ones turn into spacers. Halfway is the Pbcn structure, or the tetragonal one where the antipolar shift vanishes.", "barrier_meV_per_formula_unit": {"r²SCAN+rVV10": 33.2, "r²SCAN": 32.0, "PBEsol": 33.4, "LDA": 32.1, "HSE06": 33.0}, "polarisation_uC_per_cm2": {"r²SCAN+rVV10": 47.2, "r²SCAN": 44.7, "PBEsol": 47.9, "LDA": 50.5}, "steepest_slope_as_a_field_there_and_back_MV_per_cm": {"r²SCAN+rVV10": [8.4, 8.3], "r²SCAN": [8.2, 8.0], "PBEsol": [8.4, 8.3], "LDA": [8.6, 8.6]}, "reversed_state's_energy_meV_per_formula_unit": {"r²SCAN+rVV10": 0.0, "r²SCAN": 0.0, "PBEsol": 0.0, "LDA": 0.0}, "antipolar_shift_near_halfway_A": {"r²SCAN+rVV10": 0.01, "r²SCAN": 0.01, "PBEsol": 0.0, "LDA": 0.01}, "r²SCAN+rVV10": {"anions'_mean_travel_against_the_cations_A": 0.535, "effective_charge_of_an_anion_over_that_travel_e": -1.92, "images": {"charge_switched_uC_per_cm2": [0.0, 9.9, 19.6, 29.2, 37.1, 43.1, 47.3, 51.6, 57.5, 65.2, 74.5, 84.3, 94.3], "energy_meV_per_formula_unit": [0.0, 10.4, 27.0, 33.2, 31.0, 28.4, 28.0, 28.5, 30.9, 33.2, 27.1, 10.5, 0.0], "largest_force_left_eV_per_A": 0.04}}, "top": {"r²SCAN+rVV10": {"a_b_c_A": [5.341, 5.139, 5.091], "angles_deg": [89.8, 90.0, 90.0], "volume_per_cation_site_A3": 34.93, "by_element": {"Ce": {"coordination": 7.1, "bond_A": 2.292, "bader_charge_e": 2.42}, "Zr": {"coordination": 6.1, "bond_A": 2.138, "bader_charge_e": 2.69}, "O": {"coordination": 3.1, "bond_A": 2.146, "bader_charge_e": -1.34}}, "mean_anion_shifts_from_fluorite_A": {"tetragonal_along_a": 0.32, "polar_along_c": 0.096, "antipolar_along_c": 0.08}, "mean_stress_in_the_plane_GPa": 3.9}, "gap_eV": {"r²SCAN+rVV10": 2.59, "HSE06": 4.12}}}, "across the cation planes": {"motion": "The threefold oxygens go on through a plane of cations, by the Pbcm structure. That moves charge the opposite way to the other two routes.", "barrier_meV_per_formula_unit": {"r²SCAN+rVV10": 134.3, "r²SCAN": 150.7, "PBEsol": 138.9, "LDA": 131.1, "HSE06": 172.9}, "polarisation_uC_per_cm2": {"r²SCAN+rVV10": 69.6, "r²SCAN": 71.5, "PBEsol": 69.4, "LDA": 68.7}, "steepest_slope_as_a_field_there_and_back_MV_per_cm": {"r²SCAN+rVV10": [13.2, 13.2], "r²SCAN": [14.2, 14.3], "PBEsol": [13.9, 13.8], "LDA": [13.6, 13.6]}, "reversed_state's_energy_meV_per_formula_unit": {"r²SCAN+rVV10": -0.1, "r²SCAN": -0.1, "PBEsol": -0.1, "LDA": -0.1}, "r²SCAN+rVV10": {"anions'_mean_travel_against_the_cations_A": 0.735, "effective_charge_of_an_anion_over_that_travel_e": -2.06, "images": {"charge_switched_uC_per_cm2": [0.0, 8.6, 19.9, 34.6, 51.6, 69.6, 87.7, 104.7, 119.4, 130.6, 139.2], "energy_meV_per_formula_unit": [0.0, 7.8, 34.1, 76.1, 117.0, 134.2, 116.7, 75.5, 33.9, 7.7, -0.1], "largest_force_left_eV_per_A": 0.03}}, "top": {"r²SCAN+rVV10": {"a_b_c_A": [5.341, 5.139, 4.926], "volume_per_cation_site_A3": 33.8, "by_element": {"Ce": {"coordination": 6.7, "bond_A": 2.281, "bader_charge_e": 2.4}, "Zr": {"coordination": 6.2, "bond_A": 2.145, "bader_charge_e": 2.68}, "O": {"coordination": 3.1, "bond_A": 2.139, "bader_charge_e": -1.33}}, "mean_anion_shifts_from_fluorite_A": {"tetragonal_along_a": 0.373, "polar_along_c": 0.616, "antipolar_along_c": 0.616}, "mean_stress_in_the_plane_GPa": 4.9}, "gap_eV": {"r²SCAN+rVV10": 2.25, "HSE06": 3.85}}}}, "easiest_uniform_route": {"r²SCAN+rVV10": "with the layers changing roles or by the tetragonal structure (within 2 meV)", "r²SCAN": "with the layers changing roles or by the tetragonal structure (within 2 meV)", "PBEsol": "with the layers changing roles or by the tetragonal structure (within 2 meV)", "LDA": "with the layers changing roles or by the tetragonal structure (within 2 meV)", "HSE06": "with the layers changing roles or by the tetragonal structure (within 2 meV)"}, "lowest_free_path_found": {"search": "PET-MAD relaxed 14 paths, towards 3 reversed states. The one that was kept, by its r²SCAN+rVV10 top, began as the route with the layers changing roles, taken as a moving front. It has 2 high summits in PET-MAD, of which r²SCAN+rVV10 refined 1.", "barrier_meV_per_formula_unit": {"r²SCAN+rVV10": 32.4, "r²SCAN": 31.4, "PBEsol": 32.6, "LDA": 31.0, "HSE06": 32.9}, "r²SCAN+rVV10": {"barrier_eV_per_cell": 1.04, "barrier_over_the_lowest_uniform_one": 0.98, "rows_of_oxygen_at_the_top": {"under a fifth of the way": 8, "on their way": 7, "over four fifths of the way": 1}}, "top": {"r²SCAN+rVV10": {"a_b_c_A": [5.341, 5.139, 5.091], "angles_deg": [89.6, 90.1, 90.0], "volume_per_cation_site_A3": 34.93, "by_element": {"Ce": {"coordination": 7.2, "bond_A": 2.298, "bader_charge_e": 2.42}, "Zr": {"coordination": 6.1, "bond_A": 2.138, "bader_charge_e": 2.69}, "O": {"coordination": 3.1, "bond_A": 2.147, "bader_charge_e": -1.34}}, "mean_anion_shifts_from_fluorite_A": {"tetragonal_along_a": 0.318, "polar_along_c": 0.089, "antipolar_along_c": 0.075}, "mean_stress_in_the_plane_GPa": 4.1}, "gap_eV": {"r²SCAN+rVV10": 2.58, "HSE06": 4.11}}}, "changes": {"from": "ZrO2 with Ce on 6.25% of the cation sites, as a (001) film at 0% biaxial strain", "the barrier to uniform reversal by the tetragonal structure, in meV per formula unit": {"r²SCAN+rVV10": -0.2, "r²SCAN": -0.1, "PBEsol": 1.0, "LDA": 3.0, "HSE06": 0.2, "methods_agree_on_the_sign": "too close to tell"}, "the barrier to uniform reversal with the layers changing roles, in meV per formula unit": {"r²SCAN+rVV10": -0.4, "r²SCAN": -0.8, "PBEsol": 1.0, "LDA": 3.0, "HSE06": 0.4, "methods_agree_on_the_sign": "too close to tell"}, "the barrier to uniform reversal across the cation planes, in meV per formula unit": {"r²SCAN+rVV10": 2.3, "r²SCAN": 5.2, "PBEsol": 1.4, "LDA": -3.1, "HSE06": 6.4, "methods_agree_on_the_sign": "no"}, "the barrier on the lowest free path found, in meV per formula unit": {"r²SCAN+rVV10": 0.1, "r²SCAN": -0.3, "PBEsol": 1.5, "LDA": 3.4, "HSE06": 1.4, "methods_agree_on_the_sign": "too close to tell"}, "the polarisation that reverses by the tetragonal structure, in μC/cm²": {"r²SCAN+rVV10": -3.6, "r²SCAN": -4.1, "PBEsol": -3.4, "LDA": -2.6, "methods_agree_on_the_sign": "yes"}, "the polarisation that reverses across the cation planes, in μC/cm²": {"r²SCAN+rVV10": 1.3, "r²SCAN": 1.7, "PBEsol": 1.0, "LDA": 0.2, "methods_agree_on_the_sign": "too close to tell"}}, "r²SCAN+rVV10_structure_at_the_top_with_the_layers_changing_roles": {"cell_A": [[10.683, 0.0, 0.0], [0.0, 10.277, 0.0], [0.0, 0.033, 10.181]], "fractional_positions": {"Ce": "0.0031 0.0003 0.0164; 0.2484 0.4998 0.2647", "Zr": "0.0042 0.0006 0.5116; 0.9943 0.2512 0.2680; 0.9915 0.2476 0.7608; 0.0041 0.5023 0.0106; 0.0033 0.5010 0.5139; 0.9936 0.7437 0.2614; 0.9948 0.7455 0.7589; 0.2485 0.0004 0.2644; 0.2442 0.0033 0.7603; 0.2560 0.2448 0.0071; 0.2552 0.2452 0.5134; 0.2443 0.5020 0.7629; 0.2582 0.7478 0.0121; 0.2559 0.7511 0.5164; 0.5068 0.0030 0.0093; 0.5079 0.0049 0.5107; 0.4935 0.2482 0.2583; 0.4943 0.2481 0.7595; 0.5054 0.5010 0.0095; 0.5070 0.5074 0.5096; 0.4965 0.7527 0.2607; 0.4948 0.7489 0.7619; 0.7436 0.0066 0.2595; 0.7438 0.0019 0.7596; 0.7555 0.2523 0.0123; 0.7534 0.2494 0.5104; 0.7429 0.5044 0.2604; 0.7421 0.5034 0.7594; 0.7555 0.7468 0.0091; 0.7569 0.7494 0.5086", "O": "0.1544 0.1311 0.1401; 0.0972 0.1261 0.3861; 0.1492 0.1281 0.6349; 0.1076 0.1371 0.8823; 0.0864 0.3817 0.1517; 0.1485 0.3756 0.4093; 0.0851 0.3885 0.6593; 0.1643 0.3899 0.9090; 0.1433 0.6338 0.1315; 0.0993 0.6309 0.3911; 0.1511 0.6298 0.6371; 0.0971 0.6277 0.8835; 0.0978 0.8815 0.1648; 0.1657 0.8893 0.4114; 0.0890 0.8844 0.6543; 0.1631 0.8814 0.9000; 0.4022 0.1145 0.1392; 0.3503 0.1267 0.3860; 0.3994 0.1184 0.6368; 0.3522 0.1172 0.8868; 0.3481 0.3577 0.1453; 0.4073 0.3721 0.4001; 0.3348 0.3610 0.6549; 0.4121 0.3649 0.8998; 0.4037 0.6226 0.1357; 0.3587 0.6317 0.3937; 0.4016 0.6172 0.6419; 0.3491 0.6192 0.8889; 0.3413 0.8624 0.1543; 0.4124 0.8751 0.3993; 0.3402 0.8637 0.6563; 0.4129 0.8630 0.9054; 0.6481 0.1349 0.1385; 0.6001 0.1340 0.3884; 0.6496 0.1323 0.6385; 0.5992 0.1323 0.8878; 0.5903 0.3877 0.1526; 0.6587 0.3883 0.4032; 0.5863 0.3871 0.6519; 0.6606 0.3873 0.9023; 0.6502 0.6340 0.1391; 0.6027 0.6348 0.3882; 0.6503 0.6329 0.6374; 0.5996 0.6318 0.8886; 0.5918 0.8890 0.1528; 0.6630 0.8882 0.4022; 0.5885 0.8871 0.6528; 0.6606 0.8863 0.9023; 0.8924 0.1297 0.1449; 0.8477 0.1182 0.3916; 0.8999 0.1199 0.6381; 0.8467 0.1218 0.8862; 0.8385 0.3720 0.1514; 0.9056 0.3655 0.4049; 0.8365 0.3655 0.6536; 0.9125 0.3607 0.9055; 0.8981 0.6228 0.1359; 0.8507 0.6192 0.3868; 0.8988 0.6203 0.6368; 0.8476 0.6133 0.8891; 0.8419 0.8694 0.1509; 0.9137 0.8616 0.4037; 0.8386 0.8672 0.6496; 0.9039 0.8558 0.8971"}}, "run_times": ["tighter r²SCAN+rVV10 relaxations of the phases in our DFT code, 6 runs (96 atoms): 50 to 165 s each on 8 vCPUs (AMD EPYC, Intel Xeon).", "one route's r²SCAN+rVV10 relaxations and elastic bands in our DFT code, with starts and steps from PET-MAD, 3 runs (96 atoms): 585 to 1,969 s each on 8 vCPUs (AMD EPYC, Intel Xeon).", "a search for paths with PET-MAD, and its r²SCAN+rVV10 saddles in our DFT code, 2 runs (96 atoms): 1,013 to 1,373 s each on 16 vCPUs (AMD EPYC).", "r²SCAN+rVV10 single points in our DFT code, with a search for lower electronic states and Bader charges (96 atoms): 1,819 s on 8 vCPUs (AMD EPYC).", "the phases, bands and saddle relaxed again in r²SCAN, in our DFT code, with steps from PET-MAD (96 atoms): 1,495 s on 8 vCPUs (AMD EPYC).", "tighter r²SCAN relaxations of the phases in our DFT code (96 atoms): 239 s on 8 vCPUs (AMD EPYC).", "r²SCAN single points in our DFT code, with a search for lower electronic states (96 atoms): 895 s on 8 vCPUs (AMD EPYC 9755).", "the phases, bands and saddle relaxed again in PBEsol, in our DFT code, with steps from PET-MAD (96 atoms): 1,542 s on 8 vCPUs (Intel Xeon).", "tighter PBEsol relaxations of the phases in our DFT code (96 atoms): 177 s on 8 vCPUs (AMD EPYC).", "PBEsol single points in our DFT code, with a search for lower electronic states (96 atoms): 482 s on 8 vCPUs (AMD EPYC).", "the phases, bands and saddle relaxed again in LDA, in our DFT code, with steps from PET-MAD (96 atoms): 1,268 s on 8 vCPUs (AMD EPYC).", "tighter LDA relaxations of the phases in our DFT code (96 atoms): 161 s on 8 vCPUs (AMD EPYC).", "LDA single points in our DFT code, with a search for lower electronic states (96 atoms): 362 s on 8 vCPUs (AMD EPYC).", "HSE06 single points in our DFT code, with a search for lower electronic states (96 atoms): 90 s on one H100.", "r²SCAN+rVV10 single points in our DFT code, with a search for lower electronic states and Berry phases (96 atoms): 1,800 s on 8 vCPUs (AMD EPYC).", "r²SCAN single points in our DFT code, with a search for lower electronic states and Berry phases (96 atoms): 2,236 s on 8 vCPUs (AMD EPYC).", "PBEsol single points in our DFT code, with a search for lower electronic states and Berry phases (96 atoms): 1,325 s on 8 vCPUs (AMD EPYC).", "LDA single points in our DFT code, with a search for lower electronic states and Berry phases (96 atoms): 1,187 s on 8 vCPUs (AMD EPYC)."]}